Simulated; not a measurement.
{"property": "migration barrier of a dopant or an impurity", "host": "Ge", "host_structure": "diamond-cubic", "guest": "Ti", "defect": "interstitial Ti", "charge": 2, "unpaired_electrons": 2, "choice_of_charge": "A rough first look in r²SCAN tried the charges +2, +1 and 0, and set aside 0, for which it had no lowest form that held its carriers. This one was taken as the lowest of the rest over part of the gap. It needn't be the stable one at a given Fermi level.", "definition": "The highest point of the lowest path that was found on which the guest can travel without end in at least one direction, counted from the defect's lowest form (a form is a relaxed local minimum), at a fixed charge and spin. As for diffusion in equilibrium, the path needn't pass through that form, though a guest that starts there has to get out of it first. The guest may take a host atom's site while that atom stays beside it (within 3.3 Å for the lowest form, unless the path has a lower one, and about 4.7 Å on the way, or 0.3 Å more in the larger cell). It leaves out the energy to form the defect, and any trapping at others.", "method": "Plane-wave PAW DFT in our DFT code, on the host's r²SCAN lattice, with the supercell fixed and all atoms free. Forms were relaxed from many starts and joined by climbing-image elastic bands, in r²SCAN at 420 eV, in 64 sites with 2×2×2 k-points. The search then went on from its low forms and hops in 216 sites with one mean-value k-point. In all it took 56 relaxations and 19 bands in r²SCAN. r²SCAN's barrier is from single points on the deciding structures, at 520 eV with 2×2×2 k-points. HSE06's adds to each of those the change from r²SCAN to HSE06 in the 64-site cell, where both relaxed the forms and the bands. HSE06 had no search of its own. The number of unpaired electrons was held, and a path on which it changes could be lower. A charged cell has a uniform background, and no correction, which would nearly cancel in a barrier. There is no zero-point, thermal, spin–orbit or added dispersion term.", "known_errors": "Against measured barriers of interstitials, r²SCAN missed 13 in covalent semiconductors, mostly silicon, by 0.11 eV on average (at worst 0.75 too low); 5 of H, Li and He in TiO₂, SnO₂ and In₂O₃ by 0.42 eV on average (at worst 1.15 too low); and 10 loosely measured ones, most in nitrides, by 0.43 eV on average (at worst 1.15 too low). HSE06 did about as well. None was of a halogen or in HfO₂, ZrO₂ or Al₂O₃, and a measured barrier can include trapping or be along a harder direction. The search can miss a lower form or path. A second one, with other random starts and twice the effort, moved 3 of 97 barriers by over 0.1 eV. VASP, on the same structures, came within 0.02 eV of 18 r²SCAN barriers of closed-shell defects in hosts with a gap, on average, and 0.11 at worst.", "migration_barrier_eV": {"r2SCAN": 1.05, "HSE06": null}, "r2SCAN_barrier_is_for_travel": "in all three dimensions", "why_null": {"HSE06": "Its elastic band in the smaller cell didn't converge to a saddle."}, "directions": {"about": "These are r²SCAN's as relaxed, and those by extent count from form A. Directions and planes are in the conventional cell, and stand for their equivalents, which together may span more dimensions than one path does. All but the lowest had a lighter search, and so are upper bounds.", "r2SCAN_barriers_by_extent_of_travel_eV": {"in all three dimensions": 1.08}}, "path": {"about": "Structures and energies here are r²SCAN's as relaxed, before the final single points, and energies count from form A. A letter stands for all of a form's copies by symmetry, and a hop may be taken either way. Up to five of the lowest forms are listed, with those on the path. Other atoms than those named may lie well off their sites.", "forms": {"A": {"r2SCAN_energy_eV": 0.0, "is": "Ti between the sites. Nearest to the guest are 4 Ge at 2.57 to 2.60 Å and 6 Ge at 2.82 to 2.96 Å."}, "B": {"r2SCAN_energy_eV": 1.06, "is": "Ti between the sites. Nearest to the guest are 6 Ge at 2.54 Å."}}, "hops": [{"hop": 1, "between": ["A", "A"], "largest_moves": "Ti by 2.4 Å", "r2SCAN_energies_along_it_eV": [0.0, 0.67, 1.08, 0.96, 0.13, 0.02], "is_the_highest": true, "its_moments_or_occupations_change_on_the_way": true}], "a_sequence_of_hops_that_repeats": [1], "at_the_highest_saddle": "Nearest to the guest are 6 Ge at 2.54 Å."}, "other_spins_with_energies_over_this_lowest_form": [{"unpaired_electrons": 0, "is_a_closed_shell": true, "lowest_form_eV": {"r2SCAN_in_the_smaller_cell": 0.3}, "top_of_its_path_eV": {"r2SCAN_in_the_smaller_cell": 1.38}}], "r2SCAN_as_relaxed_by_sites_in_the_supercell_eV": {"64": 1.1, "216": 1.08, "64, for the larger cell's form and saddle": 1.09}, "structures": {"about": "The cells are the host's r²SCAN ones. The atoms are those within 4.5 Å of the guest, in Å from it, as r²SCAN relaxed them. The saddle needn't lie beside the lowest form.", "space_group": "Fd-3m (227)", "conventional_cell_ang": [[5.675, 0.0, 0.0], [0.0, 5.675, 0.0], [0.0, 0.0, 5.675]], "supercell_ang": [[0.0, -17.025, 0.0], [-17.025, 0.0, 0.0], [0.0, 0.0, -17.025]], "lowest_form": ["Ti 0.00 0.00 0.00", "Ge 1.44 1.52 1.49", "Ge -1.49 1.52 -1.44", "Ge -1.53 -1.41 1.52", "Ge 1.51 -1.46 -1.53", "Ge 0.00 -2.82 0.00", "Ge 2.87 0.01 -0.01", "Ge 0.00 0.02 -2.88", "Ge -2.93 0.03 0.02", "Ge -0.03 0.03 2.93", "Ge -0.02 2.96 0.01"], "highest_saddle": ["Ti 0.00 0.00 0.00", "Ge 0.75 0.75 -2.31", "Ge -2.31 0.75 0.75", "Ge 2.32 -0.74 -0.74", "Ge -0.74 -0.74 2.32", "Ge 0.75 -2.31 0.75", "Ge -0.74 2.32 -0.74", "Ge -2.12 -2.11 -2.12", "Ge 2.13 2.12 2.13", "Ge -0.73 -3.61 -0.73", "Ge -0.73 -0.73 -3.61", "Ge -3.61 -0.73 -0.73", "Ge 0.73 3.61 0.73", "Ge 0.73 0.73 3.62", "Ge 3.62 0.73 0.73"]}, "warnings_in_any_run_including_those_set_aside": {"cutoff_below_recommended": "The cutoff of 420 eV is below the recommended 500 eV.", "changed_orbitals": "An atom's p, d or f electrons moved to other orbitals or atoms between two SCF runs.", "neb_electronic_states": "The barrier may be based on energies from two different electronic states.", "neb_end_point": "The last end point has a residual force of 0.147 eV/Å, so the barrier from this end point is underestimated."}, "run_times": ["a first look at one charge, with several r²SCAN relaxations side by side, in our DFT code (65 atoms): 1,662 s on 16 vCPUs (AMD EPYC).", "a stretch of the search, which is many r²SCAN relaxations and elastic bands, in our DFT code, 4 runs (65 to 217 atoms): 2,238 to 7,915 s each on 32 vCPUs (AMD EPYC, Intel Xeon).", "r²SCAN single point, in our DFT code, 6 runs (65 atoms): 30 to 158 s each on 16 vCPUs (AMD EPYC).", "a stretch of the search, which is many r²SCAN relaxations and elastic bands, in our DFT code (65 atoms): 5,219 s on 16 vCPUs (AMD EPYC).", "r²SCAN single point, at the higher cutoff and on the finer mesh, in our DFT code, 2 runs (217 atoms): 676 to 795 s each on 32 vCPUs (AMD EPYC).", "relaxations in r²SCAN and then in HSE06, in our DFT code (65 atoms): 1,008 s on 16 vCPUs (AMD EPYC).", "relaxations in r²SCAN and then in HSE06, in our DFT code (65 atoms): 939 s on 32 vCPUs (AMD EPYC).", "elastic bands in r²SCAN and then in HSE06, with their ends' relaxations, in our DFT code, 2 runs (65 atoms): 5,301 to 9,840 s each on 32 vCPUs (AMD EPYC, Intel Xeon).", "HSE06 single point, in our DFT code (65 atoms): 803 s on 16 vCPUs (AMD EPYC)."]}